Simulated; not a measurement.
{"material": "amorphous Y₂O₃", "defect": "S in place of O", "method": "These results are calculated by density functional theory, in the hybrid HSE06 unless a key names another functional. The film is modelled by 6 periodic cells, with no surface, which were chosen from 12 for a low energy and a wide gap. First the learned potential PET-MAD-S 1.6 quenched them from the melt at about 600 K/ps, with springs to keep hot anions from pairing. r²SCAN then aged each by keeping whichever of over 100 local disturbances lowered it, and r²SCAN+rVV10 relaxed it to zero stress. Plain r²SCAN then relaxed its atoms once more. Each site is a random O atom of a cell. The film only relaxes about the defect, and isn't melted or annealed with it, so an impurity that was there during growth may be bonded otherwise. Our plane-wave PAW DFT code relaxed each charge at fixed volume and spin, first in r²SCAN (500 eV) from distorted starts and from the neighbouring charges' structures, and then in HSE06 (450 eV) from the best of those, at the k-point (¼, ¼, ¼), with Γ too for the band edges. Spin–orbit coupling and zero-point motion are left out. Charged cells have Kumagai and Oba's correction, and vertical levels that of Gake et al., both in our own code, with the film's dielectric constants from perturbation theory in r²SCAN, at Γ in one to three of its cells.", "known_error": "In our tests, mostly on vacancies, H and main-group guests in oxides and nitrides, a site's thermodynamic level in HSE06 moved by 0.05 eV in VASP at the same structures (root mean square), by 0.2 in a cell four times as large, and by 0.2 with 60% more starts, which moved a mean of six sites by 0.1. Most hardly moved, and a few by 1 eV or more. Those starts moved HSE06's vertical levels by 0.4 eV, and formation energies in both HSE06 and r²SCAN by 0.2, apart from two sites in Si₃N₄. Where we compared them, HSE06's gaps of such cells lay from about 1.5 eV under measured ones (SiO₂ and AlN) to about 1 over (Nb₂O₅), so whether a level near an edge is in a real film's gap isn't settled.", "check_against_measurements": "In HSE06, eleven vertical levels in amorphous oxides were 0.9 eV from measured absorption, photoemission and detrapping energies (root mean square), which misses our bar of 0.6, though an absorption also has the attraction that these leave out. The error in a change was 1.2 eV, against 2.1 for predicting none. HSE06's thermodynamic levels in two silicate glasses failed against redox potentials in melts: under 80% of pairs were in order, and changes were worse than predicting none. A melt compensates each charge and these cells don't, and the errors follow the defect's charge, by about 1 eV for each unit.", "definitions": "A level is the Fermi level at which two relaxed charges are equal in energy, whatever barrier lies between them. A vertical level keeps the atoms of its first charge, and has no attraction between electron and hole. Each method's edges are its own highest filled and lowest empty levels of the same cell with nothing added. They can be tail states, and they and the film's own traps can lie on the miscoordinated atoms that a fast quench leaves. U is the level at which a charge gains an electron less that at which it loses one. It is given only at sites where every carrier is on or beside the defect, so its mean needn't be the difference of the mean levels. A carrier counts as spread if under about half of it lies in a sphere of 15 atoms' volume. So small a cell can't hold a shallow, hydrogen-like state. A state with no unpaired electron is spin-restricted. Each method has its own state of each charge, which is the lowest that it found, except that one with a spread carrier has to be 0.7 eV lower to count, and one with a carrier trapped elsewhere 0.5 eV. Charges that weren't tried can be lower, as the film itself can trap further carriers. A bond is any contact within 0.45 Å of the covalent radii's sum that no third atom bridges at over 80°. Formation energies have the Fermi level at the method's own valence edge, and exchange atoms with orthorhombic S₈ and O₂ molecules. They leave out what the glass itself gained, where undoing the defect shows a gain. An atom's spin or share is that in its Voronoi cell.", "charges_tried": ["+2", "+1", "0", "−1"], "site": "4 of 6", "place_angstrom": [10.67, 3.0, 10.52], "bonds_of_the_O_that_was_there_in_r2scan": "Y at 2.23, Y at 2.29, Y at 2.41, Y at 2.61 Å", "the_host_cells_atoms_by_number_of_bonds_in_r2scan": {"O": {"3": 7, "4": 48, "5": 8}, "Y": {"5": 6, "6": 29, "7": 7}}, "structure_before_relaxing_made_from_the_r2scan_host": {"lattice_angstrom": [[11.594, -0.158, -0.03], [-0.158, 11.712, -0.091], [-0.03, -0.091, 11.628]], "positions_angstrom": {"O1": [4.39, 6.68, 3.9], "O2": [10.88, 5.79, 2.07], "O3": [1.93, 5.05, 7.48], "O4": [9.68, 0.1, 11.37], "O5": [0.72, 8.98, 9.62], "O6": [5.37, 1.79, 9.56], "O7": [0.29, 10.9, 3.52], "O8": [0.18, 8.76, 1.19], "O9": [7.73, 2.77, 11.01], "O10": [10.01, 2.57, 5.03], "O11": [1.14, 5.57, 4.32], "O12": [6.66, 1.87, 1.87], "O13": [0.48, 2.6, 2.66], "O14": [7.68, 0.02, 6.76], "O15": [8.54, 6.79, 9.41], "O16": [3.58, 3.66, 2.06], "O17": [2.38, 5.71, 10.26], "O18": [1.54, 11.53, 9.18], "O19": [6.56, 8.72, 9.88], "O20": [8.72, 8.84, 0.97], "O21": [1.76, 1.7, 5.58], "O22": [1.97, 10.77, 6.44], "O23": [4.76, 10.24, 6.23], "O24": [10.82, 11.15, 5.95], "O25": [6.28, 10.77, 0.53], "O26": [9.21, 3.2, 2.23], "O27": [9.63, 9.56, 9.36], "O28": [0.84, 0.33, 0.73], "O29": [6.23, 0.5, 4.26], "O30": [7.48, 0.05, 9.66], "O31": [5.68, 4.64, 11.5], "O32": [7.42, 6.74, 3.65], "O33": [5.56, 7.8, 0.81], "O34": [5.82, 6.02, 9.13], "O35": [4.19, 10.88, 9.27], "O36": [10.77, 8.25, 3.87], "O37": [3.43, 8.11, 9.63], "O38": [5.31, 9.52, 3.33], "O39": [3.22, 0.29, 3.03], "O40": [2.27, 8.83, 3.68], "O41": [8.28, 9.53, 3.79], "O42": [7.39, 3.72, 4.83], "O43": [11.19, 6.35, 10.61], "O44": [7.76, 6.03, 6.47], "O45": [10.81, 8.04, 6.69], "O46": [4.17, 4.03, 8.59], "O47": [2.32, 2.97, 11.19], "O48": [10.62, 0.36, 8.65], "O49": [9.75, 0.49, 2.88], "O50": [7.94, 8.93, 6.53], "O51": [10.19, 5.5, 5.2], "O52": [8.29, 3.45, 8.44], "O53": [8.42, 5.64, 0.22], "O54": [2.51, 6.45, 1.53], "O55": [10.79, 5.18, 8.13], "O56": [5.07, 7.06, 6.66], "O57": [4.27, 4.22, 5.29], "O58": [1.73, 2.42, 8.47], "O59": [4.15, 0.89, 0.37], "O60": [2.11, 7.94, 6.68], "O61": [3.02, 9.3, 0.65], "O62": [4.23, 1.31, 7.05], "Y63": [3.68, 6.21, 8.37], "Y64": [5.33, 0.02, 2.38], "Y65": [9.11, 1.6, 9.6], "Y66": [3.55, 0.23, 5.35], "Y67": [3.92, 8.02, 2.21], "Y68": [0.77, 7.26, 2.89], "Y69": [1.0, 4.16, 9.49], "Y70": [9.22, 10.59, 7.34], "Y71": [4.72, 9.48, 10.86], "Y72": [3.13, 3.23, 6.86], "Y73": [3.54, 4.79, 0.21], "Y74": [6.14, 3.82, 9.36], "Y75": [6.92, 7.51, 7.88], "Y76": [3.85, 8.34, 5.41], "Y77": [7.03, 8.42, 2.4], "Y78": [6.1, 5.54, 5.08], "Y79": [0.47, 6.19, 6.41], "Y80": [2.49, 9.68, 8.36], "Y81": [11.37, 10.82, 10.29], "Y82": [10.52, 1.73, 1.11], "Y83": [9.99, 10.01, 2.58], "Y84": [6.73, 6.69, 10.93], "Y85": [9.45, 4.77, 9.9], "Y86": [1.67, 7.62, 11.09], "Y87": [0.85, 0.73, 7.45], "Y88": [3.23, 1.34, 9.87], "Y89": [10.04, 7.06, 0.66], "Y90": [11.47, 1.03, 4.34], "Y91": [8.06, 10.09, 10.83], "Y92": [10.78, 4.19, 3.5], "Y93": [8.01, 1.88, 3.8], "Y94": [0.48, 9.55, 5.36], "Y95": [1.67, 10.49, 1.93], "Y96": [2.44, 1.93, 1.51], "Y97": [6.29, 1.05, 11.37], "Y98": [8.94, 4.13, 6.38], "Y99": [6.71, 10.37, 5.14], "Y100": [7.39, 3.91, 1.21], "Y101": [3.11, 4.91, 3.69], "Y102": [10.52, 7.62, 8.84], "Y103": [9.03, 7.47, 5.1], "Y104": [5.82, 0.15, 8.03], "S105": [10.67, 3.0, 10.52]}}, "gap_in_hse06_ev": 5.15, "gap_in_r2scan_ev": 4.18, "levels": [{"charges": "+2/+1", "above_valence_edge_in_hse06_ev": 2.65, "below_conduction_edge_in_hse06_ev": 2.5, "above_valence_edge_in_r2scan_ev": 1.66}, {"charges": "+1/0", "above_valence_edge_in_hse06_ev": 1.22, "below_conduction_edge_in_hse06_ev": 3.93, "above_valence_edge_in_r2scan_ev": 0.92}, {"charges": "0/−1", "above_valence_edge_in_hse06_ev": 4.91, "below_conduction_edge_in_hse06_ev": 0.24, "above_valence_edge_in_r2scan_ev": 4.12, "notes_on_hse06": ["Here the spin changes on the atoms beside the S, and hardly on the S itself."]}, {"charges": "+2/0", "above_valence_edge_in_hse06_ev": 1.94, "below_conduction_edge_in_hse06_ev": 3.21, "above_valence_edge_in_r2scan_ev": 1.29}], "vertical_levels": [{"from_charge": "+1", "to_charge": "+2", "above_valence_edge_in_hse06_ev": 0.19, "below_conduction_edge_in_hse06_ev": 4.96}, {"from_charge": "+1", "to_charge": "0", "above_valence_edge_in_hse06_ev": 3.37, "below_conduction_edge_in_hse06_ev": 1.78}, {"from_charge": "0", "to_charge": "+1", "above_valence_edge_in_hse06_ev": -0.09, "below_conduction_edge_in_hse06_ev": 5.24, "notes_on_hse06": ["Here it lies within the valence band."]}, {"from_charge": "−1", "to_charge": "0", "above_valence_edge_in_hse06_ev": 3.62, "below_conduction_edge_in_hse06_ev": 1.53}], "u_by_charge_in_hse06_ev": {"+1": -1.43, "0": 3.68}, "states_in_hse06": [{"charge": "+2", "unpaired_electrons": 0, "carriers": "on or beside the defect", "lowest_of_the_charges_tried_at_fermi_levels": "below 1.94 eV", "formation_energy_in_r2scan_ev": -0.38, "correction_included_in_hse06_ev": 0.39, "bonds_of_the_added_S": "O at 1.76, Y at 2.98 Å", "new_bonds_between_anions": ["O9–S105 at 1.76 Å"], "other_minima": [{"uncorrected_energy_over_this_in_hse06_ev": 0.1, "unpaired_electrons": 0}], "unpaired_electrons_tried_in_either_method": [0, 2], "starts": {"HSE06": 2, "r²SCAN": 17}, "largest_force_ev_per_angstrom": 0.006, "relaxed_positions_of_atoms_that_moved_over_0.15_angstrom": {"O1": [4.16, 6.44, 4.04], "O2": [10.71, 5.84, 2.17], "O3": [2.05, 5.04, 7.59], "O4": [9.4, -0.02, 11.4], "O6": [6.59, 1.79, 9.19], "O7": [0.24, 10.97, 3.4], "O9": [8.94, 2.95, 11.28], "O10": [9.97, 2.59, 5.31], "O12": [6.83, 2.04, 1.21], "O13": [0.35, 2.57, 3.0], "O14": [7.8, 0.18, 6.28], "O16": [3.32, 3.68, 2.39], "O17": [2.58, 5.73, 10.24], "O18": [1.35, 11.52, 9.04], "O19": [6.43, 8.47, 9.86], "O21": [2.02, 1.84, 5.76], "O22": [2.1, 10.84, 6.35], "O23": [4.88, 10.37, 6.07], "O25": [6.16, 10.69, 0.47], "O26": [8.78, 3.21, 2.83], "O28": [1.31, 0.24, 0.41], "O29": [6.18, 0.47, 3.94], "O30": [7.74, -0.54, 9.03], "O31": [5.56, 4.5, 11.81], "O32": [7.07, 5.98, 3.18], "O33": [5.5, 7.58, 0.75], "O34": [5.76, 5.55, 8.79], "O38": [5.45, 8.92, 3.53], "O41": [8.29, 9.03, 3.76], "O42": [7.17, 3.56, 5.8], "O44": [7.87, 6.17, 6.34], "O46": [4.11, 2.88, 9.33], "O47": [1.83, 3.17, 11.45], "O48": [10.48, 0.43, 8.66], "O49": [9.37, 0.27, 3.22], "O53": [8.26, 5.76, 0.24], "O54": [2.37, 6.54, 1.4], "O56": [5.2, 7.24, 6.62], "O57": [4.42, 4.38, 6.1], "O58": [1.42, 2.48, 8.64], "O59": [4.08, 1.46, 0.35], "O60": [2.28, 7.87, 6.76], "O62": [4.78, 1.57, 6.82], "Y63": [3.69, 6.39, 8.22], "Y64": [5.37, 0.43, 1.9], "Y65": [8.76, 1.41, 9.55], "Y66": [3.73, 0.38, 5.25], "Y67": [3.93, 7.85, 2.24], "Y69": [0.99, 4.44, 9.53], "Y72": [3.09, 3.02, 7.3], "Y73": [3.32, 4.78, 0.45], "Y74": [6.14, 3.44, 7.8], "Y77": [7.06, 8.0, 2.29], "Y82": [8.97, 1.48, 1.42], "Y83": [9.97, 9.82, 2.61], "Y84": [6.44, 6.37, 10.74], "Y88": [2.6, 1.35, 10.26], "Y90": [11.19, 0.94, 4.34], "Y91": [7.92, 9.95, 10.78], "Y93": [7.87, 1.77, 4.73], "Y94": [0.59, 9.65, 5.28], "Y96": [2.06, 2.01, 1.75], "Y97": [5.58, 2.47, 10.97], "Y98": [9.19, 4.31, 6.57], "Y99": [6.75, 10.29, 4.86], "Y100": [7.35, 4.4, 1.69], "Y101": [3.08, 4.61, 4.27], "Y103": [9.26, 7.56, 5.24], "Y104": [5.85, -0.01, 7.98], "S105": [10.69, 2.91, 11.35]}}, {"charge": "+1", "unpaired_electrons": 1, "carriers": "on or beside the defect", "formation_energy_in_r2scan_ev": 1.28, "correction_included_in_hse06_ev": 0.08, "bonds_of_the_added_S": "Y at 2.75, Y at 2.86, Y at 2.91, Y at 3.03 Å", "atoms_with_most_spin": [{"atom": "S105", "spin": 0.63}, {"atom": "O9", "spin": 0.18, "from_the_added_atom_angstrom": 2.6, "bonds": "Y at 2.30, Y at 2.36, Y at 2.42, Y at 2.47, Y at 2.63 Å"}, {"atom": "O47", "spin": 0.14, "from_the_added_atom_angstrom": 2.7, "bonds": "Y at 2.18, Y at 2.28, Y at 2.30, Y at 2.50 Å"}], "unpaired_electrons_tried_in_either_method": [1], "starts": {"HSE06": 1, "r²SCAN": 19}, "largest_force_ev_per_angstrom": 0.015, "relaxed_positions_of_atoms_that_moved_over_0.15_angstrom": {"O1": [4.15, 6.44, 4.04], "O2": [10.72, 5.86, 2.16], "O3": [2.05, 5.04, 7.58], "O4": [9.39, -0.01, 11.41], "O6": [6.57, 1.75, 9.13], "O7": [0.21, 10.99, 3.38], "O9": [8.18, 2.95, 11.22], "O10": [9.95, 2.61, 5.28], "O12": [6.72, 2.06, 1.51], "O13": [0.38, 2.59, 3.0], "O14": [7.81, 0.18, 6.24], "O16": [3.31, 3.7, 2.38], "O17": [2.57, 5.74, 10.23], "O18": [1.36, 11.53, 9.04], "O19": [6.42, 8.48, 9.85], "O21": [2.03, 1.85, 5.76], "O22": [2.08, 10.84, 6.35], "O23": [4.86, 10.33, 6.1], "O26": [8.83, 3.27, 2.79], "O28": [1.32, 0.23, 0.4], "O29": [6.06, 0.44, 4.03], "O30": [7.74, -0.54, 9.02], "O31": [5.55, 4.54, 11.82], "O32": [7.07, 6.0, 3.19], "O33": [5.5, 7.62, 0.75], "O34": [5.76, 5.57, 8.79], "O38": [5.44, 8.91, 3.53], "O41": [8.27, 9.06, 3.76], "O42": [7.16, 3.56, 5.77], "O44": [7.87, 6.17, 6.33], "O46": [4.19, 2.9, 9.32], "O47": [1.92, 3.14, 11.42], "O48": [10.49, 0.44, 8.66], "O49": [9.32, 0.34, 3.17], "O53": [8.23, 5.84, 0.28], "O54": [2.37, 6.55, 1.39], "O56": [5.19, 7.23, 6.62], "O57": [4.42, 4.37, 6.07], "O58": [1.47, 2.48, 8.63], "O59": [4.15, 1.47, 0.33], "O60": [2.29, 7.86, 6.78], "O62": [4.78, 1.56, 6.82], "Y63": [3.69, 6.4, 8.22], "Y64": [5.34, 0.42, 1.93], "Y65": [8.73, 1.46, 9.55], "Y66": [3.75, 0.38, 5.24], "Y67": [3.92, 7.86, 2.24], "Y69": [0.97, 4.44, 9.51], "Y70": [9.1, 10.68, 7.38], "Y72": [3.11, 3.03, 7.29], "Y73": [3.34, 4.78, 0.44], "Y74": [6.13, 3.43, 7.81], "Y77": [7.06, 7.99, 2.29], "Y82": [8.92, 1.59, 1.32], "Y83": [9.92, 9.88, 2.59], "Y84": [6.43, 6.4, 10.75], "Y85": [9.25, 4.75, 10.0], "Y88": [2.72, 1.35, 10.23], "Y90": [11.15, 0.97, 4.31], "Y91": [7.93, 9.97, 10.78], "Y93": [7.83, 1.77, 4.67], "Y94": [0.57, 9.68, 5.26], "Y96": [2.05, 2.02, 1.73], "Y97": [5.76, 2.48, 11.03], "Y98": [9.18, 4.31, 6.56], "Y99": [6.73, 10.28, 4.88], "Y100": [7.34, 4.4, 1.68], "Y101": [3.06, 4.61, 4.26], "Y103": [9.25, 7.58, 5.24], "Y104": [5.84, -0.01, 7.98], "S105": [10.82, 2.87, 11.25]}}, {"charge": "0", "unpaired_electrons": 0, "lowest_of_the_charges_tried_at_fermi_levels": "above 1.94 eV and below 4.91 eV", "formation_energy_in_r2scan_ev": 2.2, "bonds_of_the_added_S": "Y at 2.68, Y at 2.72, Y at 2.73, Y at 2.73 Å", "unpaired_electrons_tried_in_either_method": [0], "starts": {"HSE06": 1, "r²SCAN": 15}, "largest_force_ev_per_angstrom": 0.019, "relaxed_positions_of_atoms_that_moved_over_0.15_angstrom": {"O4": [9.85, -0.62, 12.03], "O9": [7.65, 2.62, 10.82], "O14": [7.74, 0.04, 6.94], "O20": [8.55, 8.53, 0.93], "O47": [2.47, 3.02, 11.19], "O49": [9.65, 0.45, 3.11], "O52": [8.21, 3.52, 8.32], "O53": [8.49, 5.51, 0.06], "O62": [4.37, 1.34, 6.87], "Y65": [8.8, 1.57, 9.19], "Y69": [1.26, 4.22, 9.42], "Y82": [10.51, 1.43, 1.31], "Y85": [9.46, 4.85, 9.69], "Y100": [7.53, 3.78, 1.03], "S105": [10.81, 2.74, 10.63]}}, {"charge": "−1", "unpaired_electrons": 1, "carriers": "on or beside the defect", "lowest_of_the_charges_tried_at_fermi_levels": "above 4.91 eV", "formation_energy_in_r2scan_ev": 6.32, "correction_included_in_hse06_ev": 0.01, "bonds_of_the_added_S": "Y at 2.66, Y at 2.71, Y at 2.71, Y at 2.73 Å", "atoms_with_most_spin": [{"atom": "Y65", "spin": 0.26, "from_the_added_atom_angstrom": 2.7, "bonds": "O at 2.19, O at 2.19, O at 2.24, O at 2.27, S at 2.71 Å"}, {"atom": "Y82", "spin": 0.19, "from_the_added_atom_angstrom": 2.7, "bonds": "O at 2.23, O at 2.27, O at 2.30, O at 2.35, O at 2.57, S at 2.73 Å"}, {"atom": "O4", "spin": 0.1, "from_the_added_atom_angstrom": 4.1, "bonds": "Y at 2.26, Y at 2.27, Y at 2.27, Y at 2.32 Å"}], "unpaired_electrons_tried_in_either_method": [1], "starts": {"HSE06": 1, "r²SCAN": 18}, "largest_force_ev_per_angstrom": 0.014, "relaxed_positions_of_atoms_that_moved_over_0.15_angstrom": {"O4": [10.01, -0.88, 12.21], "O9": [7.55, 2.75, 10.85], "O13": [0.38, 2.43, 2.72], "O20": [8.46, 8.47, 0.92], "O28": [1.0, 0.35, 0.66], "O41": [8.19, 9.39, 3.78], "O46": [4.24, 4.12, 8.46], "O47": [2.49, 3.03, 11.17], "O49": [9.57, 0.39, 3.16], "O53": [8.49, 5.54, 0.09], "O62": [4.35, 1.33, 6.86], "Y65": [8.94, 1.65, 9.48], "Y69": [1.24, 4.23, 9.41], "Y77": [6.93, 8.24, 2.48], "Y82": [10.39, 1.33, 1.31], "Y85": [9.49, 4.9, 9.73], "Y100": [7.5, 3.82, 1.08], "S105": [10.88, 2.94, 10.86]}}]}